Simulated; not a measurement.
{"material": "amorphous Sb₆₀S₄₀", "nominal_atomic_percent": {"S": 40.0, "Sb": 60.0}, "how_its_cells_were_made": "A learned potential (a NEP) cooled 6 melts of about 100 atoms (starting temperature 1200 K) at 0.7 K/ps, under 0.3 GPa, and another, PET-MAD, annealed them. VASP, in r²SCAN+rVV10 without spin, then relaxed each glass's atoms and volume at 0 K. The melts were cooled under a load, which was chosen to bring six trial glasses near their measured densities. So fast a quench leaves more disorder than a real glass has, and the composition may really crystallise or unmix.", "cell": "Number 5 of 6. One cell's values scatter about the glass's.", "atoms_in_the_cell": {"S": 40, "Sb": 60}, "structure": {"method": "A learned potential's quench, last relaxed in r²SCAN+rVV10 by our DFT code.", "cubic_cell_side_angstrom": 14.303, "positions_angstrom": {"S": [[7.67, 12.05, 10.81], [4.98, 3.57, 3.47], [10.67, 10.59, 1.0], [9.48, 14.16, 5.37], [2.88, 13.53, 6.56], [1.76, 9.69, 13.47], [2.09, 9.23, 5.73], [1.81, 11.28, 2.37], [4.6, 3.85, 11.33], [8.02, 4.61, 11.86], [6.84, 5.47, 8.82], [11.15, 7.9, 7.11], [4.3, 11.09, 11.59], [14.26, 7.68, 8.71], [8.06, 3.75, 1.19], [2.41, 4.27, 0.77], [5.81, 0.12, 4.65], [2.12, 13.15, 10.16], [7.97, 12.45, 2.58], [5.51, 6.09, 0.35], [4.46, 7.42, 10.81], [5.49, 7.95, 7.2], [9.88, 11.33, 8.19], [11.15, 12.06, 11.44], [9.67, 10.3, 4.8], [9.83, 7.24, 14.11], [5.01, 11.35, 8.26], [13.21, 10.31, 4.04], [7.31, 8.68, 1.89], [12.2, 13.93, 8.33], [6.77, 8.82, 13.01], [4.7, 10.51, 3.61], [11.97, 6.81, 4.22], [4.71, 7.03, 3.88], [8.94, 8.03, 10.41], [3.06, 5.54, 8.02], [9.59, 2.66, 7.78], [0.71, 2.21, 9.94], [7.27, 14.09, 8.06], [13.64, 10.84, 7.6]], "Sb": [[0.86, 9.0, 10.81], [11.7, 12.11, 6.67], [2.53, 11.69, 8.15], [6.27, 4.03, 13.53], [3.84, 11.02, 13.99], [3.64, 1.51, 12.57], [10.07, 13.41, 9.48], [11.04, 3.06, 14.15], [1.64, 6.33, 11.71], [5.69, 13.17, 9.77], [13.67, 1.73, 14.04], [0.75, 11.9, 4.5], [7.56, 12.36, 13.31], [13.53, 0.04, 4.34], [13.64, 3.86, 6.48], [13.75, 12.89, 14.21], [5.3, 5.51, 6.88], [10.33, 13.38, 13.43], [8.63, 2.2, 5.59], [10.63, 4.84, 7.14], [8.44, 5.84, 5.44], [7.52, 1.37, 1.75], [10.54, 1.06, 1.86], [9.21, 9.13, 12.59], [2.34, 13.53, 14.05], [3.42, 7.88, 8.6], [3.45, 14.04, 2.41], [10.4, 12.03, 2.94], [6.0, 9.35, 10.78], [2.77, 9.02, 3.35], [2.1, 2.87, 5.81], [7.21, 0.92, 13.17], [1.48, 3.41, 12.97], [0.77, 0.54, 6.85], [14.2, 5.76, 4.46], [11.27, 5.28, 9.94], [13.1, 1.23, 11.21], [4.59, 2.23, 1.42], [6.03, 1.43, 6.69], [6.38, 8.81, 4.18], [6.74, 3.43, 10.12], [1.32, 1.72, 3.22], [13.18, 6.04, 12.71], [12.74, 8.9, 12.39], [2.3, 6.77, 0.23], [11.52, 2.84, 3.86], [13.86, 8.91, 6.01], [8.89, 8.57, 6.46], [13.98, 9.96, 0.54], [11.32, 8.17, 9.6], [9.83, 1.56, 12.01], [14.08, 5.22, 9.1], [13.72, 3.99, 2.25], [13.65, 12.64, 11.31], [9.75, 8.36, 2.02], [13.81, 6.78, 1.08], [6.38, 5.44, 2.56], [7.52, 12.65, 5.05], [10.22, 5.41, 3.17], [2.92, 1.13, 9.78]]}}, "density": {"method": "The volume that VASP's r²SCAN+rVV10 gave after the learned potential's quench.", "known_error": "It was about 4% under the measured density in 32 chalcogenide glasses and films.", "g_per_cm3": 4.87}, "thermal_conductivity": {"method": "Calculated by the harmonic theory of Allen and Feldman, in r²SCAN+rVV10 without spin, by our plane-wave PAW DFT code. That relaxed the cell's atoms again at its volume, to 0.003 eV/Å, and found its force constants by perturbation theory, at 300 eV and Γ. They were interpolated to 4×4×4 wavevectors. The long-ranged forces of the Born charges are left out in this cell, where the filled and empty levels at that k-point, which may be a defect's, lie within 0.5 eV, and the levels there are smeared by 0.05 eV. A mode's diffusivity sums its couplings to the others by the heat flux, and we gave that sum's delta function a Gaussian's standard deviation of 0.41 meV, which is four spacings of the lower half of the modes. The modes have Bose–Einstein statistics, and the structure is frozen at every temperature. Anharmonicity, the long free paths of sound waves, any electrons' heat and a film's interfaces are left out.", "known_error": "It usually reads low, and it failed its check on changes. For about 35 chalcogenide glasses and films at room temperature, it gave a median of about 0.75 of the measured value, and 0.6 to 1.15 for eight in ten. Most bulk selenides read about 0.7, as did Ge₂Sb₂Te₅, the best-measured film, while one laboratory's films and two Te-rich glasses mostly read high. It followed the changes among bulk Ge–Ga–Se glasses, but among like tellurides it did worse than assuming none. Other temperatures are unchecked, and many such glasses soften or crystallise below 600 K.", "cautions": ["Some of these results are doubtful; see the notes after them."], "at_300_k_w_per_m_k": 0.179, "along_x_y_and_z_at_300_k_w_per_m_k": [0.166, 0.188, 0.184], "by_temperature_w_per_m_k": {"100 K": 0.156, "150 K": 0.169, "200 K": 0.174, "250 K": 0.178, "300 K": 0.179, "400 K": 0.181, "500 K": 0.182, "600 K": 0.183}, "notes_on_the_results": {"cautions": ["In this cell, some interpolated modes away from Γ are imaginary, and are left out."]}}, "run_times": ["r²SCAN+rVV10 relaxation, perturbation theory and Allen–Feldman sums in our DFT code (100 atoms): 685 s on 16 vCPUs (AMD EPYC)."]}